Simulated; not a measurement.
{"formula": "HfTi4Bi", "space_group": "C2/m", "property": "plasma frequency and Fermi velocity", "method": {"name": "r²SCAN", "program": "The DFT code and BoltzTraP2 26.3.1", "known_error": "In our tests on 28 metals, its plasma frequencies missed the measured ones by 13% in the median and were mostly too high, most of all in the magnets Fe and FeSn, at 1.7 and 2.6 times the measured."}, "notes": ["BoltzTraP2 interpolated the bands from 3602 irreducible k-points. The sums over the Fermi surface are at 300 K, without spin–orbit coupling, averaged over magnetic domains. The plasma frequency is Drude's, unscreened. All electrons are taken to have one mean free path λ, which isn't calculated. Correlations that make electrons heavier are left out.", "These are the figures of the magnetic order that is given, and can change much with that order.", "The remaining notes are on the crystal's structure and ground state.", "r²SCAN can give a metal moments that are too large, or that the real one lacks, and can choose the wrong order."], "caution": "The crystal's structure or ground state is in some doubt; see the notes after the results.", "structure": {"cell": {"a": 10.162, "b": 3.741, "c": 6.431, "beta": 108.57}, "sites": [["Hf", "2a", 0, 0, 0], ["Ti", "4i", 0.3256, 0, 0.1569], ["Ti", "4i", 0.3248, 0, 0.6662], ["Bi", "2c", 0, 0, 0.5]], "relaxed_in": "r²SCAN", "starting_structure": "a calculated one from the Alexandria database"}, "values": {"plasma_frequency_eV": 1.74, "rms_fermi_velocity_1e5_m_per_s": 1.88, "resistivity_times_mean_free_path_1e-16_ohm_m2": 33.1, "lowest_plasma_frequency_eV": 1.32, "highest_plasma_frequency_eV": 2.09, "resistivity_times_mean_free_path_along_best_axis_1e-16_ohm_m2": 25.4, "resistivity_times_mean_free_path_along_worst_axis_1e-16_ohm_m2": 49.6}, "ground_state": {"method": "r²SCAN", "program": "dft", "energy_above_hull_meV_per_atom": 9, "magnetic_order": "antiferromagnetic"}, "notes_on_the_results": {"notes": ["The plasma frequency is 2.09 eV along b, 1.72 at 20° from the normal to the ab plane and 1.32 at 20° from a, with a root mean square of 1.74. On their own k-mesh, these sums have 0.63 states per eV and atom at the Fermi level.", "The resistivity times λ is 25.4 × 10⁻¹⁶ Ω m² along b, 32.1 at 22° from the normal to the ab plane and 49.6 at 4° from [10−1], with a harmonic mean of 33.1.", "The remaining notes are on the crystal's structure and ground state.", "In its magnetic order, a distortion strains the crystal by up to 0.5%, which is averaged out in the structure that is given."]}, "run_times": {"this_property": ["r²SCAN single point with band energies, 12 runs (12 atoms, 432 k-points, spin-polarised): from 1.7 min (bands at 181 k-points) to 2.2 min (bands at 720 k-points) on 16 vCPUs (AMD EPYC), summing to 24 min.", "BoltzTraP2, band interpolation and Boltzmann transport, 3 runs (12 atoms, 16 bands): from 4 s (181 irreducible k-points) to 9 s (1,310 irreducible k-points) on 4 vCPUs (AMD EPYC), summing to 19 s.", "BoltzTraP2, band interpolation and Boltzmann transport (12 atoms, 16 bands, 3,602 irreducible k-points): 38 s on 32 vCPUs (AMD EPYC).", "Together these used 6.7 vCPU-hours."]}}